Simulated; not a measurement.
{"material": "Ti(0001) on Sc₂O₃(110) (bixbyite structure)", "family": "metal films on oxides and halides", "design": {"metal": "Ti(0001)", "substrate": "Sc2O3(110)"}, "interface": "Ti(0001) on Sc₂O₃(110) (bixbyite structure)", "metal_structure": "hcp", "model": "A clean film on a clean face, at 0 K. It is strained to a common cell with at least six of its atoms to a layer, and never to a smaller one or a multiple of that, even where the two lattices match, so it usually meets the face at many different sites. The work of adhesion is the work to part them, or twice the metal's surface energy if that is less. The contact angle follows from it by the Young–Dupré equation.", "method": "r²SCAN+rVV10 with PAW at 450 eV, in the DFT code. The learned potential PET-MAD searched for the face's reconstruction and the film's placing, and DFT relaxed the lowest that it found, with the ceramic's lower half held and the film's outer layers rigid. There is no dipole correction. Each material's crystal and surface energy, and an insulator's band edges, were calculated once beforehand, and aren't among this design's timed runs.", "check_against_measurements": {"summary": "The work of adhesion was compared with published wetting, mostly read at second hand (Harding 1970, Ogino 1973, Li 1992, Gladkikh 2015, and others). Nearly all is of liquid drops, whose works were divided by 0.78, the median ratio of the liquids' measured tensions to the calculated surface energies. On 46 pairs, changes were 0.73 J/m² off, against 0.84 for predicting none, but changes of substrate alone were no better than predicting none, and Fe, Co and Ni on silica came out about 1 J/m² too low. So the least change is supported only for a change of metal. A single contact angle, fitted to all pairs, does better, at 0.60. Pairs that reacted in the laboratory were left out, though some are allowed here, such as Ti on MgO. The angle was not scored, and the height and the barrier are unchecked. Three pairs that were found later, on Y₂O₃ and BaTiO₃, were missed by 0.4 to 0.6 J/m², and leave those figures nearly as they are. Only 16 of the listed crystals were compared, so the rest are unchecked, as are films of Sb, Bi and compounds.", "properties": {"work of adhesion": {"bar": "missed, with an error in a change of 0.73 J/m² where at most 0.45 was allowed, and 73% of signs right where 80% were needed", "least_change_taken_as_resolved": "0.8 J/m²"}}, "failed": {"a work of adhesion's change between two substrates": "an error in a change of 0.68 J/m², against a bar of 0.45 and 0.60 for predicting no change"}}, "work_of_adhesion_J_per_m2": 2.07, "work_to_part_J_per_m2": 2.07, "work_to_part_before_sides_relax_J_per_m2": 3.25, "work_to_part_by_PET_MAD_J_per_m2": 2.02, "given_back_as_sides_relax_J_per_m2": {"film": 0.44, "ceramic": 0.74}, "contact_angle_degrees": 98, "metal_surface_energy_J_per_m2": 2.4, "ceramic_surface_energy_mean_of_both_faces_J_per_m2": 1.65, "first_layer_above_highest_ceramic_atom_angstrom": 1.36, "first_layer_to_nearest_ceramic_atom": {"Ti–Sc": {"least_angstrom": 2.72, "mean_angstrom": 2.96, "film_atoms": 18, "film_atoms_near_the_least": 14, "near_means_within_angstrom": 0.35}, "Ti–O": {"least_angstrom": 1.91, "mean_angstrom": 2.37, "film_atoms": 18, "film_atoms_near_the_least": 11, "near_means_within_angstrom": 0.35}}, "in_the_top_angstrom_of_a_cell_of_the_bare_face": "6 O and 4 Sc", "area_angstrom2": 136.2, "film_principal_strains": [0.0532, -0.0325], "angle_as_laid_between_film_shortest_in_plane_bond_and_face_shortest_repeat_degrees": 0.0, "k_mesh": [3, 2, 1], "electron_barrier_with_HSE06_edges_eV": 1.1, "ceramic_HSE06_gap_on_its_mesh_eV": 5.7, "barrier_range_over_the_middle_atoms_eV": 0.52, "barrier_definition": "The bulk's HSE06 conduction edge, lined up on the electrostatic potential at the slab's middle atoms, less the slab's r²SCAN+rVV10 Fermi level. The range is the span of those atoms' line-ups. That span is between single sites of a thin, relaxed slab, and isn't the mean's error. In 173 test designs the innermost atoms alone moved the mean by at most about 0.25 eV.", "bulk_HSE06_and_r2SCAN_edges_seconds_on_16_CPUs": 738, "structure_relaxed_by_PET_MAD": {"cell_angstrom": [[8.498, 0.0, 0.0], [2.833, 16.025, 0.0], [0.0, 0.0, 32.528]], "elements": ["Sc", "Sc", "O", "O", "O", "O", "O", "O", "Sc", "Sc", "Sc", "Sc", "O", "O", "O", "O", "O", "O", "Sc", "Sc", "O", "O", "Sc", "Sc", "O", "O", "O", "O", "Sc", "Sc", "Sc", "Sc", "O", "O", "O", "O", "Sc", "Sc", "O", "O", "Sc", "Sc", "O", "O", "O", "O", "O", "O", "Sc", "Sc", "Sc", "Sc", "O", "O", "O", "O", "O", "O", "Sc", "Sc", "O", "O", "Sc", "Sc", "O", "O", "O", "O", "Sc", "Sc", "Sc", "Sc", "O", "O", "O", "O", "Sc", "Sc", "O", "O", "Sc", "Sc", "O", "O", "O", "O", "O", "O", "Sc", "Sc", "Sc", "Sc", "O", "O", "O", "O", "O", "O", "Sc", "Sc", "O", "O", "Sc", "Sc", "O", "O", "O", "O", "Sc", "Sc", "Sc", "Sc", "O", "O", "O", "O", "Sc", "Sc", "O", "O", "Sc", "Sc", "O", "O", "O", "O", "O", "O", "Sc", "Sc", "Sc", "Sc", "O", "O", "O", "O", "O", "O", "Sc", "Sc", "O", "O", "Sc", "Sc", "O", "O", "O", "O", "Sc", "Sc", "Sc", "Sc", "O", "O", "O", "O", "Sc", "Sc", "O", "O", "Ti", "Ti", "Ti", "Ti", "Ti", "Ti", "Ti", "Ti", "Ti", "Ti", "Ti", "Ti", "Ti", "Ti", "Ti", "Ti", "Ti", "Ti", "Ti", "Ti", "Ti", "Ti", "Ti", "Ti", "Ti", "Ti", "Ti", "Ti", "Ti", "Ti", "Ti", "Ti", "Ti", "Ti", "Ti", "Ti", "Ti", "Ti", "Ti", "Ti", "Ti", "Ti", "Ti", "Ti", "Ti", "Ti", "Ti", "Ti", "Ti", "Ti", "Ti", "Ti", "Ti", "Ti", "Ti", "Ti", "Ti", "Ti", "Ti", "Ti", "Ti", "Ti", "Ti", "Ti", "Ti", "Ti", "Ti", "Ti", "Ti", "Ti", "Ti", "Ti"], "positions_angstrom": [[1.056, 5.086, 5.617], [6.721, 13.098, 5.617], [5.356, 1.201, 5.5], [2.523, 9.213, 5.5], [4.778, 6.732, 5.508], [10.444, 14.744, 5.508], [8.932, 7.026, 5.58], [6.099, 15.039, 5.58], [4.031, 2.662, 5.794], [9.697, 10.674, 5.794], [6.845, 6.725, 5.796], [4.013, 14.737, 5.796], [0.856, 0.672, 5.874], [6.522, 8.684, 5.874], [7.66, 4.728, 5.83], [4.827, 12.741, 5.83], [2.112, 3.327, 5.669], [7.778, 11.339, 5.669], [7.277, 0.722, 5.96], [4.444, 8.734, 5.96], [4.845, 3.979, 7.0], [10.511, 11.991, 7.0], [1.596, 7.855, 7.01], [7.261, 15.867, 7.01], [2.138, 5.746, 7.156], [7.804, 13.758, 7.156], [7.808, 2.316, 7.304], [4.976, 10.328, 7.304], [4.238, 5.977, 7.326], [9.903, 13.99, 7.326], [1.361, 2.012, 7.245], [7.027, 10.024, 7.245], [3.474, 1.665, 7.42], [9.14, 9.677, 7.42], [6.303, 6.198, 7.683], [3.47, 14.211, 7.683], [6.873, 4.112, 7.621], [4.04, 12.124, 7.621], [3.655, 7.965, 7.674], [9.321, 15.977, 7.674], [4.021, 3.147, 8.888], [9.687, 11.16, 8.888], [0.818, 0.73, 8.933], [6.483, 8.743, 8.933], [9.319, 7.304, 8.915], [6.487, 15.316, 8.915], [1.894, 3.238, 8.996], [7.559, 11.25, 8.996], [1.614, 5.288, 9.134], [7.28, 13.3, 9.134], [7.296, 1.279, 9.107], [4.464, 9.291, 9.107], [8.089, 4.862, 9.195], [5.256, 12.874, 9.195], [3.776, 5.174, 9.267], [9.442, 13.186, 9.267], [6.062, 3.002, 9.269], [3.229, 11.015, 9.269], [7.292, 6.878, 9.362], [4.459, 14.89, 9.362], [6.336, 0.096, 10.507], [3.503, 8.108, 10.507], [1.61, 1.864, 10.559], [7.275, 9.876, 10.559], [3.761, 2.042, 10.587], [9.427, 10.054, 10.587], [6.078, 5.863, 10.77], [3.245, 13.876, 10.77], [7.081, 16.023, 10.808], [9.914, 8.01, 10.808], [7.076, 4.009, 10.836], [4.243, 12.021, 10.836], [8.086, 2.149, 10.91], [5.254, 10.161, 10.91], [1.897, 5.97, 11.083], [7.562, 13.982, 11.083], [4.046, 6.153, 11.085], [9.712, 14.165, 11.085], [7.829, 7.912, 11.157], [4.996, 15.924, 11.157], [6.88, 1.146, 12.286], [4.059, 9.164, 12.307], [8.073, 4.999, 12.465], [5.249, 13.001, 12.465], [1.886, 2.852, 12.424], [7.572, 10.819, 12.438], [6.065, 3.147, 12.496], [3.251, 11.145, 12.526], [6.887, 6.736, 12.55], [4.051, 14.732, 12.539], [4.039, 2.738, 12.527], [9.726, 10.725, 12.558], [3.765, 4.792, 12.723], [9.43, 12.778, 12.675], [4.841, 0.746, 12.728], [2.02, 8.73, 12.75], [4.852, 7.291, 12.779], [10.513, 15.305, 12.75], [1.618, 4.89, 12.802], [7.283, 12.873, 12.784], [4.848, 16.027, 13.992], [7.746, 7.983, 14.041], [7.229, 3.877, 14.04], [4.437, 11.879, 14.09], [7.8, 1.809, 14.07], [4.979, 9.796, 14.109], [2.164, 6.302, 14.3], [7.82, 14.336, 14.225], [1.389, 1.986, 14.242], [7.104, 9.998, 14.251], [4.253, 6.048, 14.331], [9.921, 14.018, 14.261], [6.332, 5.699, 14.439], [3.489, 13.691, 14.416], [3.471, 2.266, 14.551], [9.193, 10.248, 14.623], [4.041, 0.131, 14.478], [9.757, 8.177, 14.545], [0.771, 3.986, 14.719], [6.499, 11.986, 14.695], [6.92, 7.157, 15.82], [4.028, 15.194, 15.791], [3.581, 4.801, 16.126], [9.278, 12.751, 15.957], [6.37, 3.315, 15.913], [3.733, 11.34, 16.02], [4.776, 7.27, 16.003], [10.382, 15.287, 15.885], [7.257, 1.28, 15.999], [4.48, 9.35, 16.086], [1.567, 5.204, 16.037], [7.278, 13.296, 15.991], [5.212, 0.852, 16.076], [2.475, 8.924, 16.171], [0.969, 1.204, 16.161], [6.596, 9.187, 16.152], [9.015, 6.966, 16.306], [6.062, 14.962, 16.206], [4.396, 2.867, 16.216], [10.189, 10.915, 16.38], [9.231, 4.222, 17.794], [6.512, 12.29, 17.636], [4.582, 5.954, 17.616], [10.1, 13.932, 17.454], [6.672, 6.142, 17.67], [3.641, 14.307, 17.686], [3.43, 1.961, 17.734], [8.986, 9.861, 17.806], [7.146, 4.064, 17.683], [4.374, 12.286, 17.936], [7.019, 16.019, 17.663], [10.004, 8.015, 17.729], [2.879, 6.554, 18.693], [8.2, 14.399, 18.131], [7.633, 2.009, 17.895], [4.808, 10.141, 18.316], [1.333, 2.188, 17.918], [6.981, 10.31, 17.718], [4.88, 4.094, 18.624], [2.254, 11.976, 18.195], [17.262, 9.643, 19.853], [11.89, 10.16, 19.904], [10.484, 12.533, 20.047], [14.501, 9.763, 20.193], [13.201, 12.735, 20.764], [11.926, 14.998, 19.57], [18.731, 17.779, 19.775], [15.724, 12.879, 19.498], [14.495, 15.453, 20.431], [12.941, 17.892, 20.675], [11.728, 20.395, 19.919], [17.431, 15.084, 20.027], [15.539, 18.249, 19.645], [14.59, 20.852, 20.027], [12.79, 23.116, 20.371], [17.362, 20.447, 20.321], [15.511, 23.499, 20.164], [18.474, 23.03, 19.516], [10.266, 8.996, 22.29], [13.012, 8.939, 22.374], [11.574, 11.462, 22.465], [16.012, 8.669, 22.22], [14.602, 11.393, 22.468], [13.025, 14.455, 22.516], [11.366, 16.66, 22.3], [17.236, 11.487, 22.115], [15.868, 14.036, 22.193], [14.534, 16.895, 22.567], [13.056, 19.842, 22.427], [10.284, 14.1, 22.361], [17.158, 16.965, 22.172], [15.786, 19.485, 22.301], [14.454, 22.252, 22.423], [18.873, 19.321, 22.329], [17.146, 22.405, 22.25], [11.309, 22.018, 22.31], [17.279, 9.943, 24.715], [11.613, 9.943, 24.715], [10.197, 12.614, 24.715], [14.446, 9.943, 24.715], [13.03, 12.614, 24.715], [11.613, 15.285, 24.715], [18.695, 17.956, 24.715], [15.863, 12.614, 24.715], [14.446, 15.285, 24.715], [13.03, 17.956, 24.715], [11.613, 20.626, 24.715], [17.279, 15.285, 24.715], [15.863, 17.956, 24.715], [14.446, 20.626, 24.715], [13.03, 23.297, 24.715], [17.279, 20.626, 24.715], [15.863, 23.297, 24.715], [18.695, 23.297, 24.715], [10.197, 9.053, 27.028], [13.03, 9.053, 27.028], [11.613, 11.724, 27.028], [15.863, 9.053, 27.028], [14.446, 11.724, 27.028], [13.03, 14.395, 27.028], [11.613, 17.065, 27.028], [17.279, 11.724, 27.028], [15.863, 14.395, 27.028], [14.446, 17.065, 27.028], [13.03, 19.736, 27.028], [10.197, 14.395, 27.028], [17.279, 17.065, 27.028], [15.863, 19.736, 27.028], [14.446, 22.407, 27.028], [18.695, 19.736, 27.028], [17.279, 22.407, 27.028], [11.613, 22.407, 27.028]]}, "structure_relaxed_by_DFT": {"cell_angstrom": [[8.498, 0.0, 0.0], [2.833, 16.025, 0.0], [0.0, 0.0, 32.528]], "elements": ["Sc", "Sc", "O", "O", "O", "O", "O", "O", "Sc", "Sc", "Sc", "Sc", "O", "O", "O", "O", "O", "O", "Sc", "Sc", "O", "O", "Sc", "Sc", "O", "O", "O", "O", "Sc", "Sc", "Sc", "Sc", "O", "O", "O", "O", "Sc", "Sc", "O", "O", "Sc", "Sc", "O", "O", "O", "O", "O", "O", "Sc", "Sc", "Sc", "Sc", "O", "O", "O", "O", "O", "O", "Sc", "Sc", "O", "O", "Sc", "Sc", "O", "O", "O", "O", "Sc", "Sc", "Sc", "Sc", "O", "O", "O", "O", "Sc", "Sc", "O", "O", "Sc", "Sc", "O", "O", "O", "O", "O", "O", "Sc", "Sc", "Sc", "Sc", "O", "O", "O", "O", "O", "O", "Sc", "Sc", "O", "O", "Sc", "Sc", "O", "O", "O", "O", "Sc", "Sc", "Sc", "Sc", "O", "O", "O", "O", "Sc", "Sc", "O", "O", "Sc", "Sc", "O", "O", "O", "O", "O", "O", "Sc", "Sc", "Sc", "Sc", "O", "O", "O", "O", "O", "O", "Sc", "Sc", "O", "O", "Sc", "Sc", "O", "O", "O", "O", "Sc", "Sc", "Sc", "Sc", "O", "O", "O", "O", "Sc", "Sc", "O", "O", "Ti", "Ti", "Ti", "Ti", "Ti", "Ti", "Ti", "Ti", "Ti", "Ti", "Ti", "Ti", "Ti", "Ti", "Ti", "Ti", "Ti", "Ti", "Ti", "Ti", "Ti", "Ti", "Ti", "Ti", "Ti", "Ti", "Ti", "Ti", "Ti", "Ti", "Ti", "Ti", "Ti", "Ti", "Ti", "Ti", "Ti", "Ti", "Ti", "Ti", "Ti", "Ti", "Ti", "Ti", "Ti", "Ti", "Ti", "Ti", "Ti", "Ti", "Ti", "Ti", "Ti", "Ti", "Ti", "Ti", "Ti", "Ti", "Ti", "Ti", "Ti", "Ti", "Ti", "Ti", "Ti", "Ti", "Ti", "Ti", "Ti", "Ti", "Ti", "Ti"], "positions_angstrom": [[1.056, 5.086, 5.617], [6.721, 13.098, 5.617], [5.356, 1.201, 5.5], [2.523, 9.213, 5.5], [4.778, 6.732, 5.508], [10.444, 14.744, 5.508], [8.932, 7.026, 5.58], [6.099, 15.039, 5.58], [4.031, 2.662, 5.794], [9.697, 10.674, 5.794], [6.845, 6.725, 5.796], [4.013, 14.737, 5.796], [0.856, 0.672, 5.874], [6.522, 8.684, 5.874], [7.66, 4.728, 5.83], [4.827, 12.741, 5.83], [2.112, 3.327, 5.669], [7.778, 11.339, 5.669], [7.277, 0.722, 5.96], [4.444, 8.734, 5.96], [4.845, 3.979, 7.0], [10.511, 11.991, 7.0], [1.596, 7.855, 7.01], [7.261, 15.867, 7.01], [2.138, 5.746, 7.156], [7.804, 13.758, 7.156], [7.808, 2.316, 7.304], [4.976, 10.328, 7.304], [4.238, 5.977, 7.326], [9.903, 13.99, 7.326], [1.361, 2.012, 7.245], [7.027, 10.024, 7.245], [3.474, 1.665, 7.42], [9.14, 9.677, 7.42], [6.303, 6.198, 7.683], [3.47, 14.211, 7.683], [6.873, 4.112, 7.621], [4.04, 12.124, 7.621], [3.655, 7.965, 7.674], [9.321, 15.977, 7.674], [4.021, 3.147, 8.888], [9.687, 11.16, 8.888], [0.818, 0.73, 8.933], [6.483, 8.743, 8.933], [9.319, 7.304, 8.915], [6.487, 15.316, 8.915], [1.894, 3.238, 8.996], [7.559, 11.25, 8.996], [1.614, 5.288, 9.134], [7.28, 13.3, 9.134], [7.296, 1.279, 9.107], [4.464, 9.291, 9.107], [8.089, 4.862, 9.195], [5.256, 12.874, 9.195], [3.776, 5.174, 9.267], [9.442, 13.186, 9.267], [6.062, 3.002, 9.269], [3.229, 11.015, 9.269], [7.292, 6.878, 9.362], [4.459, 14.89, 9.362], [6.336, 0.096, 10.507], [3.503, 8.108, 10.507], [1.61, 1.864, 10.559], [7.275, 9.876, 10.559], [3.761, 2.042, 10.587], [9.427, 10.054, 10.587], [6.078, 5.863, 10.77], [3.245, 13.876, 10.77], [7.081, 16.023, 10.808], [9.914, 8.01, 10.808], [7.076, 4.009, 10.836], [4.243, 12.021, 10.836], [8.086, 2.149, 10.91], [5.254, 10.161, 10.91], [1.897, 5.97, 11.083], [7.562, 13.982, 11.083], [4.046, 6.153, 11.085], [9.712, 14.165, 11.085], [7.829, 7.912, 11.157], [4.996, 15.924, 11.157], [6.873, 1.146, 12.309], [4.056, 9.164, 12.331], [8.088, 4.995, 12.425], [5.262, 13.001, 12.426], [1.889, 2.84, 12.402], [7.569, 10.826, 12.4], [6.064, 3.15, 12.472], [3.246, 11.151, 12.497], [6.888, 6.724, 12.572], [4.05, 14.724, 12.563], [4.034, 2.735, 12.56], [9.725, 10.723, 12.577], [3.775, 4.786, 12.689], [9.432, 12.774, 12.639], [4.84, 0.74, 12.714], [2.027, 8.723, 12.723], [4.858, 7.287, 12.754], [10.514, 15.301, 12.723], [1.629, 4.881, 12.821], [7.284, 12.874, 12.812], [4.848, 16.035, 13.955], [7.754, 7.982, 13.994], [7.255, 3.864, 14.038], [4.462, 11.863, 14.092], [7.813, 1.803, 14.04], [5.002, 9.796, 14.064], [2.188, 6.312, 14.256], [7.827, 14.345, 14.206], [1.397, 1.979, 14.262], [7.103, 9.994, 14.231], [4.264, 6.047, 14.346], [9.919, 14.007, 14.259], [6.349, 5.69, 14.412], [3.497, 13.682, 14.382], [3.48, 2.283, 14.561], [9.196, 10.242, 14.579], [4.037, 0.138, 14.495], [9.766, 8.168, 14.547], [0.793, 3.997, 14.676], [6.51, 11.99, 14.671], [6.937, 7.167, 15.818], [4.01, 15.182, 15.799], [3.621, 4.82, 16.076], [9.297, 12.73, 15.889], [6.402, 3.32, 15.866], [3.734, 11.338, 15.957], [4.798, 7.279, 15.95], [10.366, 15.28, 15.815], [7.258, 1.269, 16.025], [4.508, 9.354, 16.144], [1.594, 5.196, 16.046], [7.292, 13.312, 16.034], [5.217, 0.858, 16.044], [2.494, 8.904, 16.12], [0.961, 1.189, 16.135], [6.632, 9.194, 16.092], [9.026, 6.958, 16.247], [6.046, 14.969, 16.158], [4.434, 2.893, 16.274], [10.22, 10.91, 16.371], [9.267, 4.182, 17.66], [6.512, 12.272, 17.615], [4.623, 5.99, 17.607], [10.064, 13.94, 17.408], [6.698, 6.15, 17.631], [3.605, 14.314, 17.648], [3.438, 1.943, 17.728], [9.038, 9.838, 17.764], [7.204, 4.104, 17.634], [4.368, 12.261, 17.912], [7.021, 15.997, 17.633], [10.016, 8.015, 17.704], [2.869, 6.498, 18.645], [8.14, 14.314, 17.98], [7.605, 2.03, 17.87], [4.871, 10.097, 18.144], [1.346, 2.175, 17.909], [7.063, 10.309, 17.648], [4.94, 4.092, 18.498], [2.231, 11.961, 18.136], [17.174, 9.515, 19.883], [11.849, 10.224, 19.897], [10.434, 12.566, 19.989], [14.41, 9.568, 20.001], [13.08, 12.726, 20.671], [11.809, 14.987, 19.542], [18.747, 17.677, 19.73], [15.669, 12.9, 19.459], [14.417, 15.38, 20.364], [12.914, 17.802, 20.609], [11.68, 20.258, 20.01], [17.347, 15.094, 20.014], [15.416, 18.161, 19.702], [14.591, 20.846, 19.98], [12.698, 22.998, 20.302], [17.329, 20.325, 20.272], [15.339, 23.523, 20.162], [18.456, 22.99, 19.515], [10.278, 8.929, 22.175], [12.993, 9.042, 22.337], [11.498, 11.47, 22.402], [15.889, 8.65, 22.167], [14.6, 11.345, 22.26], [12.975, 14.447, 22.436], [11.379, 16.699, 22.301], [17.228, 11.489, 22.014], [15.827, 14.012, 22.185], [14.553, 16.91, 22.441], [13.044, 19.774, 22.376], [10.251, 14.103, 22.26], [17.175, 17.005, 22.146], [15.755, 19.486, 22.282], [14.349, 22.226, 22.348], [18.829, 19.332, 22.315], [17.08, 22.357, 22.127], [11.261, 22.013, 22.256], [17.237, 9.954, 24.62], [11.571, 9.954, 24.62], [10.155, 12.625, 24.62], [14.404, 9.954, 24.62], [12.988, 12.625, 24.62], [11.571, 15.296, 24.62], [18.653, 17.967, 24.62], [15.82, 12.625, 24.62], [14.404, 15.296, 24.62], [12.988, 17.967, 24.62], [11.571, 20.638, 24.62], [17.237, 15.296, 24.62], [15.82, 17.967, 24.62], [14.404, 20.638, 24.62], [12.988, 23.308, 24.62], [17.237, 20.638, 24.62], [15.82, 23.308, 24.62], [18.653, 23.308, 24.62], [10.155, 9.064, 26.933], [12.988, 9.064, 26.933], [11.571, 11.735, 26.933], [15.82, 9.064, 26.933], [14.404, 11.735, 26.933], [12.988, 14.406, 26.933], [11.571, 17.076, 26.933], [17.237, 11.735, 26.933], [15.82, 14.406, 26.933], [14.404, 17.076, 26.933], [12.988, 19.747, 26.933], [10.155, 14.406, 26.933], [17.237, 17.076, 26.933], [15.82, 19.747, 26.933], [14.404, 22.418, 26.933], [18.653, 19.747, 26.933], [17.237, 22.418, 26.933], [11.571, 22.418, 26.933]]}, "notes_on_the_results": {"warnings": ["The ceramic's top, from which the height is taken, is at its highest O, and 0.58 Å above the bare face's. Of the atoms in its outer 1 Å, 8 of 12 O have risen by 0.14 to 0.81 Å, 3 of 8 Sc have risen by 0.10 to 0.27 Å, 1 of 12 O has sunk by 0.11 Å and 1 of 8 Sc has sunk by 0.16 Å. The rest have kept their heights within 0.1 Å."]}, "run_times": ["search of a film's placings with PET-MAD (232 atoms): 288 s on 16 vCPUs (AMD EPYC).", "r²SCAN+rVV10 relaxation of a slab (232 atoms): 617 s on 60 vCPUs (AMD EPYC).", "r²SCAN+rVV10 relaxation of a slab, 5 runs (72 to 160 atoms): 61 to 5,031 s each on 16 vCPUs (AMD EPYC).", "r²SCAN+rVV10 levels of a slab (232 atoms): 162 s on 60 vCPUs (AMD EPYC)."]}